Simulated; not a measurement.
{"formula": "NaCo2CrF8", "space_group": "Cmmm", "property": "orbital make-up of the electronic states", "method": {"name": "r²SCAN+U (U = 2.3 eV on Co and 1 eV on Cr), with Löwdin's projections of the states", "program": "our DFT code", "known_error": "In our tests on eleven compounds of Cr to Ni, VASP's U, which acts on other orbitals than our DFT code's, gave the d states 1 to 9 points more of the valence edge, in one made the lowest empty state another band's, and moved the d states' centre up by up to 0.4 eV and the anion's p down by up to 0.6 in the five where those were compared, while another choice of orbitals often changes a share by 10 to 60% of itself."}, "notes": ["Our DFT code projects the states on free atoms' orbitals, made orthogonal by Löwdin's method, and our own script averages over energy, so counts and shares are approximate.", "A shell's centre is the mean energy of the middle 80% of its filled states, over all its element's atoms, and its marks are the means around their 10% and 90% points. Its count includes its share of the bonds, so a formally empty shell has one too.", "What a shell has below the lowest energy that is counted, as in the 2s bands of N, O and F, is left out, so its count can be short.", "Energies are from the valence-band top, and states are counted down to −12 eV. A shell may have gaps between its marks, so its centre is a mean and needn't be a level. Weight in a distant band can pull a mark far out, and the centre too.", "The U lowers the filled states of the shell that it acts on and raises the empty ones, so these figures depend on its size.", "The shares of the highest filled and the lowest empty state are means over any states that are degenerate with them. Those within 0.3 eV can differ, since a flatter band nearby can outweigh that state.", "The rest of the states lies in shells that aren't named, such as most elements' outer s, or in no orbital, as between the atoms. Most metals' empty p shells aren't projected on, so their neighbours' counts and shares take in part of that weight.", "The remaining notes are on the crystal's structure and ground state.", "In our tests on five chlorides and bromides, the gap in r²SCAN with a U was up to 1.5 eV too narrow. We have tested no fluoride, whose gap may be several eV too narrow.", "r²SCAN+U can choose the wrong magnetic order, or give one to a crystal that really has none."], "caution": "The crystal's structure or ground state is in some doubt; see the notes after the results.", "structure": {"cell": {"a": 6.671, "b": 6.698, "c": 6.404}, "sites": [["Na", "2a", 0, 0, 0], ["Co", "4l", 0, 0.5, 0.2488], ["Cr", "2d", 0, 0, 0.5], ["F", "4i", 0, 0.3175, 0], ["F", "4j", 0, 0.2921, 0.5], ["F", "8o", 0.1968, 0, 0.2837]], "relaxed_in": "r²SCAN+U (U = 2.3 eV on Co and 1 eV on Cr)", "starting_structure": "a calculated one from the Alexandria database"}, "values": {"filled_shells": {"Co 3d": {"electrons_per_atom": 7.1, "centre_eV": -2.22, "lower_mark_eV": -5.3, "upper_mark_eV": -0.2}, "Cr 3d": {"electrons_per_atom": 3.8, "centre_eV": -2.63, "lower_mark_eV": -5.8, "upper_mark_eV": -0.8}, "F 2p": {"electrons_per_atom": 5.7, "centre_eV": -4.08, "lower_mark_eV": -5.8, "upper_mark_eV": -2.1}}, "shares_within_0.3_eV_of_the_valence_band_top_percent": {"Co 3d": 82, "F 2p": 15, "Cr 3d": 3, "the rest": 1}, "shares_within_0.3_eV_of_the_conduction_band_bottom_percent": {"Cr 3d": 71, "F 2p": 13, "Co 3d": 7, "the rest": 8}, "shares_of_the_highest_filled_state_percent": {"Co 3d": 68, "F 2p": 20, "Cr 3d": 10, "the rest": 1}, "shares_of_the_lowest_empty_state_percent": {"Cr 3d": 68, "Co 3d": 14, "F 2p": 10, "the rest": 8}}, "ground_state": {"method": "r²SCAN+U", "program": "our DFT code", "energy_above_hull_meV_per_atom": 24, "magnetic_order": "antiferromagnetic", "kind_of_order_is_decided_in_this_method": false}, "notes_on_the_results": {"notes": ["The remaining notes are on the crystal's structure and ground state.", "The magnetic order is undecided, since the lowest states are too close to rank with confidence.", "The gap depends on the order: in r²SCAN+U and on the same k-points, another state, with a net moment of 3.0 μB per formula unit, has a gap that is 0.15 eV wider.", "The electrons with a U may settle in several states, and this is the lowest that a search found in this cell."]}, "run_times": {"this_property": ["Our DFT code, r²SCAN+U single point with density of states (24 atoms, 108 k-points, 720-point k-mesh for the density of states, spin-polarised): 2.1 min on 16 vCPUs (Intel Xeon)."]}}